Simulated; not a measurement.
{"formula": "Ba3NiO4", "space_group": "R-3", "property": "effective masses", "method": {"name": "r²SCAN+U without spin–orbit coupling or phonons, as the bare bands' conductivity masses, averaged over each edge's carriers at 300 K", "program": "The DFT code and BoltzTraP2 26.3.1", "known_error": "We have no test on magnets or on bands as narrow as its electrons', whose masses depend strongly on the functional and the U, and whose real carriers often hop as small polarons."}, "notes": ["A carrier's mass is the harmonic mean over directions.", "The distance to the next band is the least at one k-point, among the states within 0.1 eV of the edge.", "The moments are held in their order, which a real crystal may have lost at 300 K. Another order, even of nearly the same energy, can halve or double a heavy mass.", "Values are capped at 50 mₑ. A heavier mass is only rough, and the interpolation's noise can make it far too light.", "These masses can depend strongly on the U, and with the same U two codes differed by a quarter in one of our tests. Real carriers in such a crystal may hop as small polarons, which are left out.", "Coordinates of k are in the reciprocal axes of the conventional cell.", "The remaining notes are on the crystal's structure and ground state.", "In our tests on oxides of divalent Mn or Ni, the gap in r²SCAN with a U was mostly too narrow, by up to 1.8 eV.", "r²SCAN+U can choose the wrong magnetic order, or give one to a crystal that really has none."], "structure": {"cell": {"a": 7.86, "c": 16.626}, "sites": [["Ba", "18f", 0.0028, 0.4162, 0.2515], ["Ni", "6c", 0, 0, 0.2416], ["O", "3a", 0, 0, 0], ["O", "3b", 0, 0, 0.5], ["O", "18f", 0.0011, 0.7665, 0.2512]], "relaxed_in": "r²SCAN+U (U = 2.4 eV on Ni)", "starting_structure": "a calculated one from the Materials Project"}, "values": {"electron_mass_mₑ": 19, "electron_masses_by_direction_mₑ": {"in the ab plane": 14, "along c": "over 50"}, "electron_density_of_states_mass_mₑ": 18, "effective_density_of_conduction_states_at_300_K_per_cm3": 1.9e+21, "conduction_bottom_at": "near k = (0, 0, 0.87)", "distance_to_the_next_conduction_band_of_its_spin_eV": 0.0, "hole_mass_mₑ": 2.4, "hole_masses_by_direction_mₑ": {"in the ab plane": 1.9, "along c": 5.1}, "hole_density_of_states_mass_mₑ": 4.5, "effective_density_of_valence_states_at_300_K_per_cm3": 2.4e+20, "valence_top_at": "near k = (0, 0, 0.19)", "distance_to_the_next_valence_band_of_its_spin_eV": 0.0}, "ground_state": {"method": "r²SCAN+U", "program": "dft", "energy_above_hull_meV_per_atom": 30, "magnetic_order": "antiferromagnetic"}, "notes_on_the_results": {"notes": ["Electrons, whose edge lies at a point near k = (0, 0, 0.87): 14.1 mₑ in the ab plane and 85 along c, with a harmonic mean of 19.5. Their density-of-states mass, with all bands and valleys, is 17.9 mₑ. At the edge's own wavevector, the next band of its spin lies 0.02 eV higher. Among the states within 0.1 eV of the edge, that vertical distance falls to zero.", "The remaining notes are on the crystal's structure and ground state.", "The crystal's relaxation began in space group R-3c with 16 atoms in the primitive cell, and didn't keep that symmetry."]}, "run_times": {"this_property": ["r²SCAN+U single point with band energies, 2 runs (16 atoms, 162 k-points, spin-polarised): 2.1 min (bands at 30 k-points) and 3.1 min (bands at 1 k-point) on 4 vCPUs (Intel Xeon).", "r²SCAN+U single point with band energies, 4 runs (16 atoms, 162 k-points, spin-polarised): from 98 s (bands at 320 k-points) to 4.9 min (bands at 261 k-points) on 16 vCPUs (Intel Xeon), summing to 13 min.", "BoltzTraP2, band interpolation and Boltzmann transport (16 atoms, 18 bands, 483 irreducible k-points): 14 s on 4 vCPUs (AMD EPYC).", "Together these used 3.8 vCPU-hours."]}}